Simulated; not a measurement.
{"formula": "Ba2CuSn2F14", "space_group": "C2/c", "property": "orbital make-up of the electronic states", "method": {"name": "r²SCAN+U (U = 3 eV on Cu), with Löwdin's projections of the states", "program": "our DFT code", "known_error": "In our tests on eleven compounds of Cr to Ni, VASP's U, which acts on other orbitals than our DFT code's, gave the d states 1 to 9 points more of the valence edge, in one made the lowest empty state another band's, and moved the d states' centre up by up to 0.4 eV and the anion's p down by up to 0.6 in the five where those were compared, while another choice of orbitals often changes a share by 10 to 60% of itself."}, "notes": ["Our DFT code projects the states on free atoms' orbitals, made orthogonal by Löwdin's method, and our own script averages over energy, so counts and shares are approximate.", "A shell's centre is the mean energy of the middle 80% of its filled states, over all its element's atoms, and its marks are the means around their 10% and 90% points. Its count includes its share of the bonds, so a formally empty shell has one too.", "What a shell has below the lowest energy that is counted, as in the 2s bands of N, O and F, is left out, so its count can be short.", "Energies are from the valence-band top, and states are counted down to −12 eV, or −17 for Ba 5p and Sn 5s. A shell may have gaps between its marks, so its centre is a mean and needn't be a level. Weight in a distant band can pull a mark far out, and the centre too.", "The U lowers the filled states of the shell that it acts on and raises the empty ones, so these figures depend on its size.", "The shares of the highest filled and the lowest empty state are means over any states that are degenerate with them. Those within 0.3 eV can differ, since a flatter band nearby can outweigh that state.", "The rest of the states lies in shells that aren't named, such as most elements' outer s, or in no orbital, as between the atoms. Most metals' empty p shells aren't projected on, so their neighbours' counts and shares take in part of that weight.", "The empty d shell of Ba is projected on for the shares, and not for the counts.", "The d shell of Ba is wide enough to take in part of the neighbours' states, so its weight in the filled states can be too high.", "These states are calculated without spin–orbit coupling, which would split Ba 5p and Sn 5p.", "The remaining notes are on the crystal's structure and ground state.", "In our tests on five chlorides and bromides, the gap in r²SCAN with a U was up to 1.5 eV too narrow. We have tested no fluoride, whose gap may be several eV too narrow.", "r²SCAN+U can choose the wrong magnetic order, or give one to a crystal that really has none."], "caution": "The crystal's structure or ground state is in some doubt; see the notes after the results.", "values": {"filled_shells": {"Ba 5p": {"electrons_per_atom": 6.0, "centre_eV": -9.39, "lower_mark_eV": -9.5, "upper_mark_eV": -8.4}, "Cu 3d": {"electrons_per_atom": 9.1, "centre_eV": -2.08, "lower_mark_eV": -4.4, "upper_mark_eV": -0.1}, "Sn 5s": {"electrons_per_atom": 0.5, "centre_eV": -6.42, "lower_mark_eV": -6.5, "upper_mark_eV": -5.8}, "Sn 5p": {"electrons_per_atom": 0.7, "centre_eV": -4.05, "lower_mark_eV": -4.7, "upper_mark_eV": -2.7}, "F 2p": {"electrons_per_atom": 5.7, "centre_eV": -2.45, "lower_mark_eV": -4.5, "upper_mark_eV": -1.0}}, "shares_within_0.3_eV_of_the_valence_band_top_percent": {"F 2p": 67, "Cu 3d": 30, "Ba 5d": 1, "the rest": 2}, "shares_within_0.3_eV_of_the_conduction_band_bottom_percent": {"Cu 3d": 73, "F 2p": 17, "Sn 5s": 1, "Ba 5d": 1, "the rest": 8}, "shares_of_the_highest_filled_state_percent": {"F 2p": 73, "Cu 3d": 25, "Ba 5d": 1, "the rest": 2}, "shares_of_the_lowest_empty_state_percent": {"Cu 3d": 68, "F 2p": 16, "Sn 5s": 2, "Ba 5d": 1, "the rest": 12}, "other_spins_edge_below_the_valence_band_top_eV": 0.01, "other_spins_edge_above_the_conduction_band_bottom_eV": 1.32, "top_and_bottom_have_opposite_spins": false}, "structure": {"cell": {"a": 14.222, "b": 5.304, "c": 15.369, "beta": 92.8}, "sites": [["Ba", "8f", 0.1837, 0.4351, 0.1233], ["Cu", "4a", 0, 0, 0], ["Sn", "8f", 0.1173, 0.479, 0.3723], ["F", "8f", 0.0115, 0.437, 0.661], ["F", "8f", 0.0614, 0.0796, 0.103], ["F", "8f", 0.0797, 0.3189, 0.4844], ["F", "8f", 0.1345, 0.1825, 0.301], ["F", "8f", 0.1319, 0.2085, 0.9446], ["F", "8f", 0.1794, 0.3303, 0.7794], ["F", "8f", 0.2521, 0.0825, 0.5783]], "relaxed_in": "r²SCAN+U (U = 3 eV on Cu)", "starting_structure": "a calculated one from the Materials Project"}, "ground_state": {"method": "r²SCAN+U", "program": "our DFT code", "energy_above_hull_meV_per_atom": 65, "magnetic_order": "ferromagnetic", "kind_of_order_is_decided_in_this_method": false}, "notes_on_the_results": {"notes": ["The highest energy at which Ba 5p holds most of the states is −9.26 eV, and the next band begins 2.65 eV above that.", "The remaining notes are on the crystal's structure and ground state.", "The magnetic order is undecided, since the lowest states are too close to rank with confidence.", "The electrons with a U may settle in several states, and this is the lowest that a search found in this cell."]}, "run_times": {"this_property": ["Our DFT code, r²SCAN+U single point with density of states, 2 runs (38 atoms, 75 k-points, 484-point k-mesh for the density of states, spin-polarised): 4.0 to 5.2 min each on 16 vCPUs (AMD EPYC).", "Of these, the runs added for the analysis of the shells (methods run: r²SCAN+U) used 82 vCPU-minutes.", "Of these, the runs added for the analysis of the band edges (methods run: r²SCAN+U) used 64 vCPU-minutes.", "A calculation may also rest on runs that weren't added for it."]}}